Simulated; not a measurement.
{"formula": "ZnAl2O4", "space_group": "Fd-3m", "property": "the electronic and static permittivities, Born charges and optical vibrations at Γ", "method": {"name": "the dielectric response, starting from the crystal as relaxed in HSE06+D3", "program": "our DFT code", "run_in": "HSE06+D3", "as_run": ["Our DFT code calculated the response to a field and the vibrations at Γ by perturbation theory in HSE06+D3, for the relaxed crystal."], "by_quantity": ["birefringence: HSE06+D3, of the electrons alone, at long wavelengths; in size", "refractive index: HSE06+D3, of the electrons alone, at long wavelengths"], "in_general": "Perturbation theory gives the electronic permittivity and, except in most magnets, the Born charges. Where it can't take the ground state's functional, another stands in. Harmonic vibrations give the ions' part. Against measurements, r²SCAN's electronic permittivity was typically 5% off (HSE06's 2%), at worst 31% high or 66% low, and the top frequency 3%. Across 120 crystals, r²SCAN's static permittivity was typically 4% off below 20, and 21% above. Our DFT code gives the electrons' response and force constants. A repeat uses VASP. Our own scripts take slopes where runs give only forces or Berry phases, impose symmetry and sum rules, find the modes, and apply Gonze and Lee's formulas."}, "notes": ["Our DFT code calculated the response to a field and the vibrations at Γ by perturbation theory in HSE06+D3, for the relaxed crystal."], "structure": {"origin_choice": 2, "cell": {"a": 8.023}, "sites": [["Zn", "8a", 0.125, 0.125, 0.125], ["Al", "16d", 0.5, 0.5, 0.5], ["O", "32e", 0.2641, 0.2641, 0.2641]], "relaxed_in": "HSE06+D3", "starting_structure": "a measured one from the Crystallography Open Database"}, "values": {"electronic_permittivity": 3.12, "static_permittivity": 8.2, "refractive_index": 1.766, "birefringence": 0, "lowest_optical_vibration_at_Γ_in_cm⁻¹": 200, "highest_vibration_at_Γ_without_the_longitudinal_shift_in_cm⁻¹": 805, "highest_vibration_at_Γ_with_the_longitudinal_shift_in_cm⁻¹": 855}, "notes_on_the_results": {"notes": ["Electronic permittivity ε∞, with the ions held: 3.12. Well below the gap and above the vibrations, the mean gives a refractive index of 1.766.", "Born charges in e, as means over directions: Zn +2.10, Al +2.91, O −1.98 (principal values −2.22, −1.86 and −1.86).", "Static permittivity, with the ions free and the cell held: 8.22. Of the 5.10 that the ions add to the mean, 3.03 comes from the vibration at 499 cm⁻¹ (kinetic energy 62% Al and 34% O), 0.77 from that at 562 cm⁻¹ (49% O and 46% Al) and 0.77 from that at 225 cm⁻¹ (55% Zn, 23% O and 22% Al). The polar vibrations' mean frequency, weighted by what each adds and taken over inverse squares, is 406 cm⁻¹.", "Optical vibrations at Γ, without the longitudinal shift, in cm⁻¹: 200 (×3), 225* (×3), 261 (×3), 371 (×3), 407 (×2), 432 (×2), 487 (×3), 499* (×3), 526 (×3), 562* (×3), 621 (×2), 680* (×3), 680 (×3), 684, 793, 805. Those marked * are infrared-active. The lowest one's kinetic energy is 94% Zn, and the highest one's 100% O. With the field that a long polar wave brings, the highest frequency in any direction is 855 cm⁻¹, and that vibration's kinetic energy is 56% O and 42% Al."]}, "run_times": {"this_calculation": ["Our DFT code, HSE06+D3 DFPT Γ-point phonons with their ground state (14 atoms, 4×4×4 k-mesh): 99 s on 16 vCPUs (AMD EPYC).", "Our DFT code, HSE06 single point (14 atoms, 3×3×3 k-mesh): 10 s on 16 vCPUs (AMD EPYC).", "Our DFT code, HSE06 DFPT permittivity and Born charges with their ground state (14 atoms, 3×3×3 k-mesh): 37 s on 16 vCPUs (AMD EPYC).", "Together these used 39 vCPU-minutes."]}}